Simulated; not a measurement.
{"formula": "CaAgP", "space_group": "P2_1/m", "property": "effective masses", "method": {"name": "r²SCAN without spin–orbit coupling or phonons, as the bare bands' conductivity masses, averaged over each edge's carriers at 300 K", "program": "The DFT code and BoltzTraP2 26.3.1"}, "notes": ["A carrier's mass is the harmonic mean over directions.", "The distance to the next band is the least at one k-point, among the states within 0.1 eV of the edge."], "caution": "Some of these results are doubtful; see the notes after them.", "structure": {"cell": {"a": 7.084, "b": 4.185, "c": 12.104, "beta": 90.23}, "sites": [["Ca", "2e", 0.0321, 0.25, 0.1222], ["Ca", "2e", 0.1591, 0.25, 0.4183], ["Ca", "2e", 0.5336, 0.25, 0.2084], ["Ag", "2e", 0.1351, 0.25, 0.7071], ["Ag", "2e", 0.5041, 0.25, 0.5882], ["Ag", "2e", 0.6412, 0.25, 0.9583], ["P", "2e", 0.253, 0.25, 0.919], ["P", "2e", 0.7509, 0.25, 0.4134], ["P", "2e", 0.7593, 0.25, 0.7497]], "relaxed_in": "r²SCAN", "starting_structure": "a calculated one from the Alexandria database"}, "values": {"electron_mass_mₑ": 0.13, "electron_masses_by_direction_mₑ": {"along b": 0.09, "at 14° from c": 0.16, "at 14° from the normal to the bc plane": 0.19}, "electron_density_of_states_mass_mₑ": 0.12, "effective_density_of_conduction_states_at_300_K_per_cm3": 1.1e+18, "conduction_bottom_at": "Γ", "distance_to_the_next_conduction_band_eV": 0.56, "hole_mass_mₑ": 0.18, "hole_masses_by_direction_mₑ": {"along b": 0.077, "at 4° from [10−1]": 0.43, "at 26° from the normal to the bc plane": 0.73}, "hole_density_of_states_mass_mₑ": 0.26, "effective_density_of_valence_states_at_300_K_per_cm3": 3.3e+18, "valence_top_at": "Γ", "distance_to_the_next_valence_band_eV": 0.52}, "ground_state": {"method": "r²SCAN", "program": "dft", "energy_above_hull_meV_per_atom": 7, "magnetic_order": "none"}, "notes_on_the_results": {"notes": ["The gap of these bands, 0.27 eV, is well under HSE06's with spin–orbit coupling, 0.58, so a light band's mass is probably too light.", "The remaining notes are on the crystal's structure and ground state.", "The crystal lies 7 meV per atom above another structure of this formula, a measured one (COD 7209300) in space group P-62m.", "In r²SCAN, a gap as narrow as this crystal's is often half the real one, or less."], "on_the_method": {"known_error": "These bands' gap is far from HSE06's, which our tests don't cover, and a light band's mass can then be off by a factor of two or more."}}, "run_times": {"this_property": ["r²SCAN single point with band energies, 6 runs (18 atoms, 72 k-points): from 14 s (bands at 82 k-points) to 32 s (bands at 320 k-points) on 16 vCPUs (AMD EPYC), summing to 2.3 min.", "BoltzTraP2, band interpolation and Boltzmann transport (18 atoms, 3 bands, 525 irreducible k-points): 16 s on 4 vCPUs (AMD EPYC).", "Together these used 38 vCPU-minutes."]}}